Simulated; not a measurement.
{"formula": "YMg2Rh", "space_group": "Cmcm", "property": "plasma frequency and Fermi velocity", "method": {"name": "r²SCAN", "program": "The DFT code and BoltzTraP2 26.3.1", "known_error": "In our tests on 28 metals, its plasma frequencies missed the measured ones by 13% in the median and were mostly too high, most of all in the magnets Fe and FeSn, at 1.7 and 2.6 times the measured."}, "notes": ["BoltzTraP2 interpolated the bands from 571 irreducible k-points. The sums over the Fermi surface are at 300 K, without spin–orbit coupling. The plasma frequency is Drude's, unscreened. All electrons are taken to have one mean free path λ, which isn't calculated. Correlations that make electrons heavier are left out."], "structure": {"cell": {"a": 4.085, "b": 9.999, "c": 8.377}, "sites": [["Y", "4c", 0, 0.0628, 0.25], ["Mg", "8f", 0, 0.3464, 0.0564], ["Rh", "4c", 0, 0.766, 0.25]], "relaxed_in": "r²SCAN", "starting_structure": "a calculated one from the Alexandria database"}, "values": {"plasma_frequency_eV": 3.92, "rms_fermi_velocity_1e5_m_per_s": 4.69, "resistivity_times_mean_free_path_1e-16_ohm_m2": 15.8, "lowest_plasma_frequency_eV": 3.51, "highest_plasma_frequency_eV": 4.13, "resistivity_times_mean_free_path_along_best_axis_1e-16_ohm_m2": 14.2, "resistivity_times_mean_free_path_along_worst_axis_1e-16_ohm_m2": 19.8}, "ground_state": {"method": "r²SCAN", "program": "dft", "energy_above_hull_meV_per_atom": 22, "magnetic_order": "none"}, "notes_on_the_results": {"notes": ["The plasma frequency is 4.13 eV along a, 4.09 along c and 3.51 along b, with a root mean square of 3.92. On their own k-mesh, these sums have 0.57 states per eV and atom at the Fermi level.", "The resistivity times λ is 14.2 × 10⁻¹⁶ Ω m² along a, 14.4 along c and 19.8 along b, with a harmonic mean of 15.8."]}, "run_times": {"this_property": ["r²SCAN single point with band energies (8 atoms, 240 k-points, bands at 90 k-points): 14 s on 4 vCPUs (AMD EPYC).", "r²SCAN single point with band energies, 4 runs (8 atoms, 240 k-points): from 8 s (bands at 220 k-points) to 13 s (bands at 571 k-points) on 16 vCPUs (AMD EPYC), summing to 43 s.", "BoltzTraP2, band interpolation and Boltzmann transport, 3 runs (8 atoms, 6 bands): from 4 s (90 irreducible k-points) to 7 s (571 irreducible k-points) on 4 vCPUs (AMD EPYC), summing to 16 s.", "Together these used 13 vCPU-minutes."]}}